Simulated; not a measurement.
{"step": "C• + H₂ → C–H + H", "site": "a dangling bond on C, backed by three Si", "place": "0.8 Å into the 4H-SiC from interface 2, the C face, (000-1), of 4H-SiC under SiO₂", "stack": "SiO₂ on the polar faces of 4H-SiC", "series": ["a molecule that passivates one dangling bond and frees an H atom (at H185, a dangling bond on C, backed by three Si) in a stack of SiO₂ on the polar faces of 4H-SiC, by the molecule", "the step X• + H₂ → X–H + H (X is the site's own atom), at the dangling bonds in a stack of SiO₂ on the polar faces of 4H-SiC"], "model": "The clean cell has 282 atoms and is 11.1 × 11.1 Å in the plane. It repeats 15 Å of 4H-SiC and 11 Å of amorphous SiO₂, with no vacuum. In the plane the 4H-SiC has r²SCAN's lattice constant (a = 3.078 Å). The film is one small, fully bonded network of about 2.2 g/cm³, which stands in for the glass. Interface 1 has 11 Si–O bonds to the film, with one C adatom on three Si. Interface 2 has eight C–Si and three C–O bonds to the film. The cell is one of 48 networks that were annealed by switching bonds under a model of springs, with eight H atoms on chosen sorts of site. The learned potential PET-MAD relaxed the lowest, and r²SCAN chose among eight for a low energy, a clean gap, a small field in the channel and a usual density. The cell was aged until 47 anneals and pushes with PET-MAD proposed nothing that r²SCAN put 0.01 eV lower. r²SCAN then relaxed its atoms and its period. A real interface has many local structures, and this is only one.", "method": "Plane-wave PAW DFT in our DFT code, with waves that fade out about a cutoff of 510 eV and end at 561, the one k-point (¼, ¼, ¼) and 0.01 eV of Gaussian smearing. A model of springs sketched routes for this step, with its possible partners and the sides from which they meet. PET-MAD and another learned potential followed those, and proposed 3 routes. The meta-GGA r²SCAN took a single point at each one's top, and relaxed the ends of the lowest 2, with all atoms free in a fixed lattice. It ran a climbing-image nudged elastic band of five inner images on 1 of them. The screened hybrid HSE06 then relaxed that route's ends and band again. The values in the double range-separated hybrid HISS and the long-range corrected hybrid LC-ωPBE are single points on HSE06's structures. The values in r²SCAN+rVV10 and the GGA RPBE are single points on r²SCAN's structures. The periodic images of each stage's fitted dipole are removed by this study's own model of layered dielectrics. Every functional's start, top and end were solved with a search for lower electronic states. This is one step at one site of one model, and another mechanism can be lower. The energies have no vibrations, tunnelling or temperature.", "known_errors": "Against 10 measured activation energies of H₂'s reaction with dangling bonds and of the H's loss, with zero-point terms, HSE06 was 0.35 eV off on average (16% of their size). That missed our marks, but beat predicting no change between like cases. The others' mean misses were: HISS 0.36 eV (17%), r²SCAN 0.39 eV (18%). At the Si and Ge of a channel, its barriers counted from H₂ in the gas were on average 0.33 eV too low (21%), and its energies to free an H atom 0.48 eV too high (18%). Some of the measured barriers count from H₂ dissolved in the oxide, which could move that first error by 0.1 eV (6%) either way. Those are all in Si, SiGe, SiC or SiO₂, and no other material's, passivant's or step's energy was checked. In 162 cases drawn at random, a wider search from another seed found a top over 0.1 eV lower in r²SCAN for 11, by up to 1.05 eV (65% of its barrier). In 124 cases, VASP's r²SCAN barrier on the same structures differed by 0.01 eV on average (0.9%). A site alone was relaxed once from the clean stack's structure, with no search for lower forms. ", "notes": ["In r²SCAN another route's end, with the products placed otherwise, lies 0.12 eV under this one's, so the barrier from there is that much higher."], "conventions": "The reaction energy is the end's less the start's. Each is this route's own local minimum, with the reactants or the products side by side, and their lowest form can lie well under it. Atoms keep their numbers in the clean stack, but for added ones and the site's own H, which follow those, and z runs across the layers. Each near atom is given in one periodic image, so a bond may cross the cell's edge. An IAO charge is an atom's charge in our DFT code's intrinsic atomic orbitals.", "bonds_in_HSE06": {"broken": ["H283–H284"], "formed": ["C4–H283"]}, "barrier_eV": {"HSE06": 0.04, "HISS": 0.13, "LC-ωPBE": 0.11, "r²SCAN": 0.05, "r²SCAN+rVV10": 0.05, "RPBE": 0.01}, "reverse_barrier_eV": {"HSE06": 0.19, "HISS": 0.26, "LC-ωPBE": 0.34, "r²SCAN": 0.14, "r²SCAN+rVV10": 0.15, "RPBE": 0.06}, "reaction_energy_eV": {"HSE06": -0.15, "HISS": -0.13, "LC-ωPBE": -0.23, "r²SCAN": -0.09, "r²SCAN+rVV10": -0.1, "RPBE": -0.04}, "eV over the neutral dangling bond alone and H₂ in the gas": {"start": {"HSE06": 0.68, "HISS": 0.64, "LC-ωPBE": 0.7, "r²SCAN": 0.6, "r²SCAN+rVV10": 0.49, "RPBE": 1.0}, "top": {"HSE06": 0.72, "HISS": 0.77, "LC-ωPBE": 0.81, "r²SCAN": 0.66, "r²SCAN+rVV10": 0.54, "RPBE": 1.02}, "end": {"HSE06": 0.53, "HISS": 0.5, "LC-ωPBE": 0.47, "r²SCAN": 0.52, "r²SCAN+rVV10": 0.39, "RPBE": 0.96}}, "eV over the neutral passivated site alone and a free H atom": {"start": {"HSE06": 0.6, "HISS": 0.58, "LC-ωPBE": 0.71, "r²SCAN": 0.35, "r²SCAN+rVV10": 0.28, "RPBE": 0.65}, "top": {"HSE06": 0.65, "HISS": 0.72, "LC-ωPBE": 0.82, "r²SCAN": 0.4, "r²SCAN+rVV10": 0.33, "RPBE": 0.67}, "end": {"HSE06": 0.45, "HISS": 0.45, "LC-ωPBE": 0.48, "r²SCAN": 0.26, "r²SCAN+rVV10": 0.18, "RPBE": 0.61}}, "reaction_energy_between_the_separated_parts_eV": {"HSE06": 0.08, "HISS": 0.05, "LC-ωPBE": -0.01, "r²SCAN": 0.26, "r²SCAN+rVV10": 0.21, "RPBE": 0.35}, "agreement_of_the_functionals": {"spread_of_the_barrier": "0.12 eV, where HSE06's barrier is 0.04 eV", "all_give_the_reaction_energy_one_sign": true}, "paths": {"HSE06": {"distance_along_it_angstrom": [0.0, 0.21, 0.57, 0.76, 0.94, 1.14, 1.3], "uncorrected_energy_eV": [0.0, 0.01, 0.04, -0.03, -0.11, -0.14, -0.15], "lengths_angstrom": {"C4–H283": [1.95, 1.79, 1.43, 1.2, 1.13, 1.11, 1.1], "H283–H284": [0.75, 0.76, 0.85, 1.07, 1.3, 1.49, 1.62]}}, "r²SCAN": {"distance_along_it_angstrom": [0.0, 0.18, 0.38, 0.57, 0.79, 0.99, 1.2], "uncorrected_energy_eV": [0.0, 0.01, 0.03, 0.05, -0.03, -0.08, -0.09], "lengths_angstrom": {"C4–H283": [1.92, 1.79, 1.63, 1.4, 1.17, 1.12, 1.11], "H283–H284": [0.75, 0.76, 0.78, 0.87, 1.15, 1.38, 1.55]}}}, "hydrogen's_vibrations_in_r²SCAN": {"moving_atoms_with_all_others_held": ["H283", "H284"], "harmonic_modes_per_cm": {"start": [335, 379, 515, 633, 723, 4090], "top": ["546i", 409, 638, 941, 976, 1974], "end": [323, 456, 714, 923, 945, 2662], "H₂ in the gas": [4437]}, "zero_point_energy_to_add_eV": {"barrier": {"H": -0.108, "D": -0.076}, "top_over_H₂_in_the_gas": {"H": 0.03, "D": 0.02}, "reverse_barrier": {"H": -0.067, "D": -0.048}, "reaction_energy": {"H": -0.04, "D": -0.029}}}, "rates": {"about": "Estimates as (kT/h) exp(−barrier/kT), with any zero-point term above, and with no entropy or tunnelling. They are for atoms that already lie as at that end, so the supply of a reactant isn't in them. A barrier under 0.15 eV has none, nor has a path with no top between its ends, or an end that is held or that lies over a dip. The isotope ratio is from the harmonic partition functions of the modes above. An error of 0.1 eV is a factor of 18 at 125 °C, and of 6 at 400 °C.", "reverse at 125 °C": {"log10_per_second": {"HISS": 10.5, "LC-ωPBE": 9.5}, "spread_in_decades": 1.0, "rate_over_that_with_D_for_every_moving_H": 2.1}, "reverse at 400 °C": {"log10_per_second": {"HISS": 11.7, "LC-ωPBE": 11.1}, "spread_in_decades": 0.6, "rate_over_that_with_D_for_every_moving_H": 1.7}}, "electrons_in_HSE06": {"gap of 4H-SiC, eV": 3.13, "start": {"iao_charges": {"H283": 0.0, "H284": 0.02, "C4": -0.85}, "hirshfeld_spins": {"C4": 0.55}, "localised orbitals over the valence edge of 4H-SiC": [{"eV": -0.12, "spin": "up", "filling": 1.0, "largest_shares": {"C4": 0.26, "C36": 0.05, "C45": 0.05, "C33": 0.04}}, {"eV": 2.34, "spin": "down", "filling": 0.0, "largest_shares": {"C4": 0.47, "H283": 0.08, "H284": 0.07}}]}, "top": {"iao_charges": {"H283": 0.06, "H284": 0.02, "C4": -0.9}, "hirshfeld_spins": {"C4": 0.38, "H284": 0.24, "H283": 0.07}, "localised orbitals over the valence edge of 4H-SiC": [{"eV": 0.19, "spin": "up", "filling": 1.0, "largest_shares": {"C4": 0.3, "H284": 0.22, "H283": 0.08}}, {"eV": 2.72, "spin": "down", "filling": 0.0, "largest_shares": {"C4": 0.32, "H284": 0.26, "H283": 0.09}}]}, "end": {"iao_charges": {"H283": 0.18, "H284": 0.01, "C4": -0.99}, "hirshfeld_spins": {"H284": 0.59}, "localised orbitals over the valence edge of 4H-SiC": [{"eV": 3.96, "spin": "down", "filling": 0.0, "largest_shares": {"H284": 0.36}}]}}, "ends_in_HSE06": {"start": [{"atom": "H283", "bonds_angstrom": {"H284": 0.75}}, {"atom": "H284", "bonds_angstrom": {"H283": 0.75}}, {"atom": "C4", "bonds_angstrom": {"Si30": 1.839, "Si18": 1.84, "Si21": 1.843}, "bond_angles_degrees": [113.9, 115.6, 115.9]}], "end": [{"atom": "H283", "bonds_angstrom": {"C4": 1.104}}, {"atom": "H284", "bonds_angstrom": {}}, {"atom": "C4", "bonds_angstrom": {"H283": 1.104, "Si18": 1.861, "Si30": 1.862, "Si21": 1.867}, "bond_angles_degrees": [106.3, 108.3, 108.3, 110.2, 111.6, 111.9]}]}, "near_atoms_in_HSE06_angstrom": {"start": {"H284": [-0.15, 0.1, -0.26], "H283": [0.14, -0.1, 0.41], "C4": [0.28, 0.14, 2.34], "O282": [-1.57, 1.72, -0.3], "O273": [2.16, -0.96, -0.67], "O261": [-0.18, -2.06, -1.45], "Si208": [1.14, -1.22, -1.91], "O251": [0.88, 2.5, -0.29], "O243": [0.69, 0.17, -2.59], "O271": [-1.64, -2.04, 0.73], "Si198": [-0.58, 2.89, 0.27], "Si214": [-0.6, -2.92, -0.16], "Si204": [-2.91, 0.92, 0.21], "Si30": [-1.04, 1.36, 2.74], "Si18": [-0.14, -1.59, 2.8], "Si21": [2.0, 0.66, 2.7], "C14": [-1.82, -2.1, 2.16], "C1": [-0.59, 3.05, 2.13], "C45": [-1.02, 1.36, 4.63], "C33": [-0.14, -1.6, 4.66], "C36": [2.0, 0.64, 4.6]}, "top, those over 0.1 Å from the start": {"H284": [0.0, 0.0, 0.0], "H283": [0.16, 0.02, 0.84]}, "end, those over 0.1 Å from the start": {"H284": [-0.28, -0.03, -0.45], "H283": [0.25, 0.07, 1.08], "C4": [0.27, 0.12, 2.19]}}, "run_times": ["r²SCAN relaxation in our DFT code (282 atoms): 48 s on 16 vCPUs (AMD EPYC).", "r²SCAN single point with a search for lower states in our DFT code, 5 runs (281 to 283 atoms): 100 to 195 s each on 16 vCPUs (AMD EPYC, Intel Xeon).", "sketches of the reaction's routes from a model of springs: 5 s on 2 vCPUs (AMD EPYC).", "searches for saddles and their ends with a learned potential, and not DFT (283 atoms): 19 s on one shared H100.", "r²SCAN single point in our DFT code, 3 runs (283 atoms): 56 to 131 s each on 16 vCPUs (AMD EPYC, Intel Xeon).", "r²SCAN relaxation of a reaction's end in our DFT code, 5 runs (281 to 283 atoms): 99 to 238 s each on 16 vCPUs (AMD EPYC, Intel Xeon).", "search of the reaction's routes with the learned potential PET-MAD (283 atoms): 1,117 s on 16 vCPUs (AMD EPYC).", "r²SCAN elastic band in our DFT code (283 atoms): 1,736 s on 16 vCPUs (Intel Xeon).", "HSE06 relaxation in our DFT code (282 atoms): 221 s on 16 vCPUs (AMD EPYC).", "HSE06 single point with a search for lower states in our DFT code, 5 runs (281 to 283 atoms): 27 to 40 s each on one H200.", "HSE06 relaxation of a reaction's end in our DFT code, 3 runs (281 to 283 atoms): 17 to 21 s each on one H200.", "HSE06 elastic band in our DFT code (283 atoms): 134 s on one H200.", "HISS single point with a search for lower states in our DFT code, 5 runs (281 to 283 atoms): 42 to 53 s each on one H200.", "RPBE single point with a search for lower states in our DFT code, 5 runs (281 to 283 atoms): 92 to 111 s each on 16 vCPUs (AMD EPYC).", "r²SCAN+rVV10 single point with a search for lower states in our DFT code, 5 runs (281 to 283 atoms): 80 to 323 s each on 16 vCPUs (AMD EPYC, Intel Xeon).", "LC-ωPBE single point with a search for lower states in our DFT code, 5 runs (281 to 283 atoms): 62 to 72 s each on one H200.", "r²SCAN displacements of hydrogen in our DFT code, 3 runs (283 atoms): 580 to 771 s each on 16 vCPUs (Intel Xeon)."]}